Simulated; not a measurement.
{"formula": "La4IrPS2", "space_group": "P2/m", "property": "Bader charges", "method": {"name": "r²SCAN+rVV10, with Bader's analysis of the density", "program": "our DFT code", "known_error": "In our tests on over 100 crystals, our DFT code's and VASP's mean charges of an element differed by 0.01 e in the median, and by about 0.3 e at most, in perchlorates, where our DFT code's match a calculation with all the electrons."}, "notes": ["A Bader charge is not an oxidation state: in a salt it's usually smaller, and in an alloy it also counts how the atoms share the space.", "Our own script averages the atoms' charges, and gives any maximum of the density on a bond between two like atoms of a non-metal or metalloid to those atoms.", "Electrons between the atoms, as in an electride, count as an atom's unless the density has a maximum there.", "The values leave out spin–orbit coupling."], "structure": {"cell": {"a": 7.306, "b": 4.177, "c": 7.304, "beta": 108.11}, "sites": [["La", "2m", 0.2426, 0, 0.7644], ["La", "2n", 0.2462, 0.5, 0.2433], ["Ir", "1a", 0, 0, 0], ["P", "1e", 0.5, 0.5, 0], ["S", "1f", 0, 0.5, 0.5], ["S", "1g", 0.5, 0, 0.5]], "relaxed_in": "r²SCAN+rVV10", "starting_structure": "a calculated one from the Alexandria database"}, "values": {"mean_charges_e": {"La": 1.63, "Ir": -1.85, "P": -1.78, "S": -1.44}, "mean_basin_volumes_Å3": {"La": 22.1, "Ir": 32.8, "P": 31.2, "S": 29.6}}, "ground_state": {"method": "r²SCAN+rVV10", "program": "our DFT code", "energy_above_hull_meV_per_atom": 68, "magnetic_order": "none"}, "run_times": {"this_property": ["Our DFT code, r²SCAN+rVV10 single point with Bader charges (8 atoms, 420 k-points): 14 s on 16 vCPUs (AMD EPYC)."]}}